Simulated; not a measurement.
{"formula": "Mg8Pt", "space_group": "I4/mmm", "property": "electric field gradients and quadrupole couplings", "method": {"name": "r²SCAN", "program": "dft", "known_error": "These runs use's own PAW data, which differ from the ground state's."}, "notes": ["The gradients are for atoms at rest. Vzz is the tensor's principal value of largest size. A coupling is the size of eQVzz/h, for the isotope's tabulated quadrupole moment Q (Stone, IAEA, INDC(NDS)-0833, 2021). A site's number counts its element's sites in the structure's order.", "Spin–orbit coupling is left out, which can move the gradients at and beside Pt. In our tests it moved some heavy elements' by next to nothing, and Bi's in Bi₂Se₃ by over half.", "We haven't compared a gradient at Pt with measurement, so the known error doesn't cover it."], "caution": "Some of these results are doubtful; see the notes after them.", "structure": {"cell": {"a": 9.784, "c": 3.806}, "sites": [["Mg", "8h", 0.3484, 0.3484, 0], ["Mg", "8i", 0.3284, 0, 0], ["Pt", "2a", 0, 0, 0]], "relaxed_in": "r²SCAN", "starting_structure": "a calculated one from the Alexandria database"}, "values": {"sites": {"Mg1": {"Vzz_1e21_V_per_m2": 0.53, "asymmetry": 0.78, "isotope": "25Mg", "quadrupole_coupling_size_MHz": 2.57, "highest_NQR_line_MHz": 0.706}, "Mg2": {"Vzz_1e21_V_per_m2": -0.18, "asymmetry": 0.48, "isotope": "25Mg", "quadrupole_coupling_size_MHz": 0.882, "highest_NQR_line_MHz": 0.254}, "Pt": {"Vzz_1e21_V_per_m2": 6.42, "asymmetry": 0.0, "Vzz_axis": "along c"}}}, "ground_state": {"method": "r²SCAN", "program": "dft", "energy_above_hull_meV_per_atom": 68, "magnetic_order": "none"}, "notes_on_the_results": {"notes": ["At Pt, a coarser mesh of k-points changes the gradient by 7%.", "By Löwdin's projections in the DFT code, Pt's d orbitals hold 9.49 electrons, and dxy + dx²−y² − (dxz + dyz)/2 − dz² is −0.02, with z along the axis of Vzz. These counts move charge from anions to cations, so they compare only between sites with like neighbours, and to about 0.03 electron. A positive imbalance makes Vzz more positive, but uneven p orbitals, which aren't counted, often outweigh it.", "The gradient at Pt is what is left of large parts that cancel.", "At Mg1 and Mg2, a coarser mesh of k-points may change the gradient by up to a quarter, or by 0.04 × 10²¹ V/m² where it is small."]}, "run_times": {"this_property": ["r²SCAN single point with electric field gradients (9 atoms, 2,187 k-points): 1.9 min on 4 vCPUs (Intel Xeon).", "r²SCAN single point with electric field gradients on a coarser k-mesh as a check (9 atoms, 1,029 k-points): 32 s on 4 vCPUs (Intel Xeon).", "r²SCAN single point (9 atoms, 648 k-points): 29 s on 4 vCPUs (Intel Xeon).", "Together these used 11 vCPU-minutes."]}}